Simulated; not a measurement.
{"formula": "ZnInF5", "space_group": "C2/c", "property": "orbital make-up of the electronic states", "method": {"name": "r²SCAN, with Löwdin's projections of the states", "program": "our DFT code", "known_error": "In our tests on 61 crystals, our DFT code and VASP agreed within 0.05 eV on a centre and 1 point on a share nine times in ten, but another choice of orbitals often changes a share by 10 to 60% of itself, and typically moves a centre by 0.1 eV, or by 0.3 for an early metal's d and 0.7 for a metal's p."}, "notes": ["Our DFT code projects the states on free atoms' orbitals, made orthogonal by Löwdin's method, and our own script averages over energy, so counts and shares are approximate.", "A shell's centre is the mean energy of the middle 80% of its filled states, over all its element's atoms, and its marks are the means around their 10% and 90% points. Its count includes its share of the bonds, so a formally empty shell has one too.", "What a shell has below the lowest energy that is counted, as in the 2s bands of N, O and F, is left out, so its count can be short.", "In our tests against measurement (in arXiv:1505.05245 and arXiv:2007.11150), r²SCAN put the d states of Zn and Cd 1.6 to 3.2 eV too high.", "Energies are from the valence-band top, and states are counted down to −12 eV, or −17 for Zn 3d and In 5s. A shell may have gaps between its marks, so its centre is a mean and needn't be a level. Weight in a distant band can pull a mark far out, and the centre too.", "The shares of the highest filled and the lowest empty state are means over any states that are degenerate with them. Those within 0.3 eV can differ, since a flatter band nearby can outweigh that state.", "These states are calculated without spin–orbit coupling, which would split In 5p.", "The remaining notes are on the crystal's structure and ground state.", "The gap of a halide in r²SCAN is typically 25 to 35% too narrow, by our tests."], "caution": "Some of these results are doubtful; see the notes after them.", "values": {"filled_shells": {"Zn 3d": {"electrons_per_atom": 9.9, "centre_eV": -2.72, "lower_mark_eV": -4.5, "upper_mark_eV": -0.7}, "In 5s": {"electrons_per_atom": 0.4, "centre_eV": -5.2, "lower_mark_eV": -5.9, "upper_mark_eV": -2.4}, "In 5p": {"electrons_per_atom": 0.5, "centre_eV": -3.4, "lower_mark_eV": -4.8, "upper_mark_eV": -1.6}, "F 2p": {"electrons_per_atom": 5.7, "centre_eV": -2.49, "lower_mark_eV": -4.9, "upper_mark_eV": -1.0}}, "shares_within_0.3_eV_of_the_valence_band_top_percent": {"F 2p": 54, "Zn 3d": 43, "In 5s": 1, "the rest": 2}, "shares_within_0.3_eV_of_the_conduction_band_bottom_percent": {"In 5s": 48, "F 2p": 5, "In 5p": 1, "the rest": 46}, "shares_of_the_highest_filled_state_percent": {"F 2p": 55, "Zn 3d": 42, "In 5s": 1, "the rest": 2}, "shares_of_the_lowest_empty_state_percent": {"In 5s": 49, "F 2p": 3, "the rest": 49}}, "structure": {"cell": {"a": 8.703, "b": 6.498, "c": 7.307, "beta": 114.04}, "sites": [["Zn", "4a", 0, 0, 0], ["In", "4e", 0, 0.4495, 0.25], ["F", "4e", 0, 0.1174, 0.25], ["F", "8f", 0.0166, 0.3145, 0.9617], ["F", "8f", 0.2463, 0.043, 0.6337]], "relaxed_in": "r²SCAN", "starting_structure": "a calculated one from the Alexandria database"}, "ground_state": {"method": "r²SCAN", "program": "our DFT code", "energy_above_hull_meV_per_atom": 33, "magnetic_order": "none"}, "notes_on_the_results": {"notes": ["The rest of the states lies in shells that aren't named, such as most elements' outer s, or in no orbital, as between the atoms. At the conduction-band bottom it is so large that the named shells are a poor description. Most metals' empty p shells aren't projected on, so their neighbours' counts and shares take in part of that weight."]}, "run_times": {"this_property": ["Our DFT code, r²SCAN single point with density of states (14 atoms, 100 k-points, 1,089-point k-mesh for the density of states): 18 s on 16 vCPUs (AMD EPYC)."]}}